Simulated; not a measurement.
{"formula": "IrZn7", "space_group": "Fm-3m", "property": "electric field gradients and quadrupole couplings", "method": {"name": "r²SCAN", "program": "dft", "known_error": "In our tests on 74 crystals, 83 quadrupole couplings of various elements lay typically 10% from the measured ones, and within 25% four times in five, though small ones can be far off."}, "notes": ["The gradients are for atoms at rest. Vzz is the tensor's principal value of largest size. A coupling is the size of eQVzz/h, for the isotope's tabulated quadrupole moment Q (Stone, IAEA, INDC(NDS)-0833, 2021). A site's number counts its element's sites in the structure's order.", "Spin–orbit coupling is left out, which can move the gradients at and beside Ir. In our tests it moved some heavy elements' by next to nothing, and Bi's in Bi₂Se₃ by over half."], "structure": {"cell": {"a": 7.607}, "sites": [["Ir", "4a", 0, 0, 0], ["Zn", "4b", 0.5, 0.5, 0.5], ["Zn", "24d", 0, 0.25, 0.25]], "relaxed_in": "r²SCAN", "starting_structure": "a calculated one from the Alexandria database"}, "values": {"sites": {"Ir": {"Vzz_1e21_V_per_m2": 0.0}, "Zn1": {"Vzz_1e21_V_per_m2": 0.0}, "Zn2": {"Vzz_1e21_V_per_m2": -5.15, "asymmetry": 0.25, "Vzz_axis": "along ⟨110⟩ (towards a neighbouring Ir)", "isotope": "67Zn", "quadrupole_coupling_size_MHz": 15.2, "highest_NQR_line_MHz": 4.5}}}, "ground_state": {"method": "r²SCAN", "program": "dft", "energy_above_hull_meV_per_atom": 74, "magnetic_order": "none"}, "run_times": {"this_property": ["r²SCAN single point with electric field gradients, 2 runs (8 atoms): 14 s (12×12×12 k-mesh) and 23 s (15×15×15 k-mesh) on 4 vCPUs (AMD EPYC)."]}}